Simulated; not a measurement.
{"film": "amorphous InGaZnO₄", "guest": "In", "method": "Plane-wave PAW DFT in our DFT code, at Γ, in fixed periodic cells with one added atom of the guest. Many starts were proposed by a learned potential, and r²SCAN found every structure here, with a cutoff of 330 eV, coarse grids and a held total spin. Energies are single points at those structures, with a free spin and the program's search for lower electronic states, in r²SCAN, r²SCAN+rVV10 and PBEsol at 570 eV, and in HSE06 and DD-PBE0 at 510 eV. (The cutoffs are smooth, and the program's warnings quote their upper ends, 10% higher.) Another method may prefer another site, spin or path than r²SCAN's. DD-PBE0 is PBE0 with 1/ε∞ of exact exchange, here 0.25. A full shell with a wide gap was tested for a magnetic state only in r²SCAN. There is no spin–orbit coupling, and no thermal or zero-point term. A cell's highest filled and lowest empty Kohn–Sham levels are given where they lie at the guest, shifted for its images, which can put them outside the gap.", "cells": "The film is modelled by 6 periodic cells, with no surface, which were chosen from 8 for a low energy and a wide gap. First the learned potential PET-MAD-S 1.6 quenched them from the melt at a median rate of about 60 K/ps, with springs to keep hot anions from pairing. r²SCAN, in an earlier build of our DFT code, then aged each by keeping whichever of over 100 local disturbances lowered it, and r²SCAN+rVV10 relaxed it to zero stress. This record uses 3 of them.", "check_against_measurements": "We found no measured energy of solution or charge level to check these against. Ten ions' bonds in silica, two silicate glasses and As₂Se₃ were a mean of 3.7% from those in X-ray absorption, and mostly too long, which missed our mark of 3%. The measured ions have compensating charges nearby, which these lack, and six are in a glass of another composition.", "known_errors": "Cells scatter by a median 0.14 eV, and in 10 trials another seed's first search moved the stablest energy by a mean of 0.15 eV (each about 6% of a typical one), and at worst by 0.65 eV. In cells four times as large, 9 energies at charge +1 moved by a mean of 0.02 eV (about 1%), 16 at +2 by 0.10 eV (2%), and 10 at higher charges by 0.25 eV (5%), and at worst by 0.53 eV. About a tenth of charged sites have a potential that is centred away from the guest, and can be further off. VASP's r²SCAN, at the same structures, differed from 21 energies of solution by a mean of 0.04 eV (1.5%). A search twice as hard found a site over 0.1 eV lower for 16 of 81 charges, and ended that much higher for 3. Real films have rarer and deeper sites, and other defects, than a few small cells do, and their density may differ.", "film_alone": {"atoms_in_a_cell": {"Ga": 15, "In": 15, "O": 60, "Zn": 15}, "density_g_per_cm3": 6.12, "r²SCAN_permittivity_at_Γ_as_a_median_of_three_cells": {"static": 12.6, "optical": 3.97}, "gap_at_Γ_eV": {"r²SCAN": 1.51, "r²SCAN+rVV10": 1.47, "PBEsol": 0.96, "HSE06": 2.66, "DD-PBE0": 3.38}}, "definitions": "An energy of solution is that of moving one atom from its own crystal (tetragonal In, relaxed in each semilocal method on a dense mesh), or from the vacuum, to the lowest site found in a cell. Any electrons go to or from the middle of that method's gap. A real contact sets another Fermi level, and each eV higher adds the charge × 1 eV, so a negative energy needn't mean that the metal dissolves. A charge is the whole cell's, and needn't be the guest's oxidation state. Its images are corrected by Kumagai and Oba's scheme. Charges from 0 to +3 were tried. A learned potential relaxed over 100 starts in a cell, in its voids and its bonds, and at each charge r²SCAN relaxed the lowest few and some others. In cell 1 r²SCAN also started from low sites found there for Ir, Au and Sc. In cell 2 r²SCAN also started from low sites found there for Rh, Tl and Ir. In cell 3 r²SCAN also started from low sites found there for Rh, Sc and Tl. The guest replaces no atom, so a slow reaction with the film could end lower. A charge has values only if r²SCAN leaves no loose electron, hole or spin in the film in at least half of the cells, though the film's own bonds may take up or give a pair of electrons. A level under 0 or over the gap lies in a band. Two of the film's atoms count as bonded up to 0.33 Å over their covalent radii's sum, unless both are Si, Ge, B or P and they share two or more N, O or C neighbours. A bond is listed as broken or made only if their distance also changes by over 0.5 Å, and a metal's contacts with metals, Si or Ge aren't listed.", "stablest_charge_at_mid-gap": {"r²SCAN": "+3", "r²SCAN+rVV10": "+3", "PBEsol": "+3", "HSE06": "+3", "DD-PBE0": "+3"}, "its_mean_energy_of_solution_eV": {"from_its_crystal": {"r²SCAN": -3.69, "r²SCAN+rVV10": -3.99, "PBEsol": -3.62}, "from_the_free_atom": {"r²SCAN": -6.09, "r²SCAN+rVV10": -6.63, "PBEsol": -6.34, "HSE06": -6.48, "DD-PBE0": -6.6}}, "references'_moments_μB": {"the_free_atom": 1.0}, "methods_agree_on": {"the_sign_from_its_crystal": true, "the_sign_from_the_free_atom": true}, "by_charge": {"+3": {"mean_from_its_crystal_eV": {"r²SCAN": -3.69, "r²SCAN+rVV10": -3.99, "PBEsol": -3.62}, "mean_from_the_free_atom_eV": {"r²SCAN": -6.09, "r²SCAN+rVV10": -6.63, "PBEsol": -6.34, "HSE06": -6.48, "DD-PBE0": -6.6}, "r²SCAN_lowest_sites": {"cell 2": {"from_its_crystal_eV": -4.66, "charge_correction_in_that_eV": 0.59, "film's_bonds_changed": {"broken": {"Ga–O": 6, "In–O": 9, "Zn–O": 13}, "made": {"Ga–O": 6, "In–O": 13, "Zn–O": 13}}, "neighbours_Å": "O 2.10, O 2.18, O 2.22, O 2.24, O 2.28, O 2.33", "guest's_Bader_charge_e": 1.98, "cell's_moment_μB": 0}, "cell 3": {"from_its_crystal_eV": -3.87, "charge_correction_in_that_eV": 0.44, "film's_bonds_changed": {"broken": {"Ga–O": 7, "In–O": 6, "Zn–O": 11}, "made": {"Ga–O": 5, "In–O": 5, "Zn–O": 11}}, "neighbours_Å": "O 2.14, O 2.16, O 2.25, O 2.25, O 2.29, O 2.29", "guest's_Bader_charge_e": 1.96, "cell's_moment_μB": 0, "atoms_within_3.6_Å_of_the_guest_xyz": "O -0.69 0.42 -1.98; O -0.28 -2.09 -0.49; O 0.87 -0.44 2.02; O 1.94 -0.55 -1.00; O -2.18 0.31 0.62; O 0.20 2.09 0.91; Ga 0.36 1.35 2.56; In 1.34 0.27 -2.90; In -1.36 -1.67 -2.38; Ga -2.22 -0.25 2.34; O 1.42 2.28 -2.15; In 1.60 -2.74 -1.34; Zn -1.82 -2.92 0.37; O -1.76 -2.12 2.12; Zn 0.11 -2.20 2.74; Zn 3.59 -0.01 -0.11"}}}}, "charges_with_no_value": {"0": "In r²SCAN an electron lies in the film, away from the guest, in most or all of the cells.", "+1": "In r²SCAN an electron lies in the film, away from the guest, in most or all of the cells.", "+2": "In r²SCAN an electron lies in the film, away from the guest, in most or all of the cells."}, "run_times": ["the guest's starting places, by geometry alone, 3 runs: 4 to 5 s each on 4 vCPUs (AMD EPYC).", "relaxations with a learned potential, and not DFT, 24 runs (106 atoms): 5 to 33 s each on one shared H100.", "relaxations at each charge, in r²SCAN at the searches' cutoff, in our DFT code, 3 runs (106 atoms): 760 to 849 s each on 8 vCPUs (AMD EPYC, Intel Xeon).", "relaxations at each charge, in r²SCAN at the searches' cutoff, in our DFT code, 6 runs (106 atoms): 2 to 192 s each on 4 vCPUs (AMD EPYC 9755, Intel Xeon).", "single points in r²SCAN, then r²SCAN+rVV10, then PBEsol, with the search for lower states, in our DFT code, 6 runs (105 to 106 atoms): 70 to 183 s each on 8 vCPUs (AMD EPYC, AMD EPYC 9755, Intel Xeon).", "single points in HSE06, then DD-PBE0, with the search for lower states, in our DFT code, 3 runs (105 atoms): 19 to 26 s each on one H200.", "relaxations of the film with the guest taken out, in r²SCAN at the searches' cutoff, in our DFT code, 5 runs (105 atoms): 92 to 476 s each on 4 vCPUs (AMD EPYC 9755, Intel Xeon).", "single points in r²SCAN, with the search for lower states, in our DFT code, 5 runs (105 atoms): 35 to 98 s each on 8 vCPUs (AMD EPYC, AMD EPYC 9755).", "single points in HSE06, then DD-PBE0, with the search for lower states, in our DFT code, 3 runs (106 atoms): 26 to 35 s each on one H100.", "the free atom in r²SCAN, in our DFT code (1 atoms): 252 s on 8 vCPUs (AMD EPYC).", "the free atom in r²SCAN+rVV10, in our DFT code (1 atoms): 210 s on 8 vCPUs (AMD EPYC).", "the free atom in PBEsol, in our DFT code (1 atoms): 164 s on 8 vCPUs (AMD EPYC).", "the free atom in HSE06, in our DFT code (1 atoms): 143 s on 8 vCPUs (AMD EPYC).", "the free atom in DD-PBE0, in our DFT code (1 atoms): 164 s on 8 vCPUs (AMD EPYC).", "the guest's own crystal, relaxed in r²SCAN, in our DFT code (1 atoms): 46 s on 8 vCPUs (AMD EPYC).", "the guest's own crystal, relaxed in r²SCAN+rVV10, in our DFT code (1 atoms): 32 s on 8 vCPUs (AMD EPYC).", "the guest's own crystal, relaxed in PBEsol, in our DFT code (1 atoms): 26 s on 8 vCPUs (AMD EPYC)."]}